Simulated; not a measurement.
{"formula": "CsAgTe2", "space_group": "C2/m", "property": "electric field gradients and quadrupole couplings", "method": {"name": "r²SCAN+rVV10", "program": "dft", "known_error": "In our tests on 74 crystals, 83 quadrupole couplings of various elements lay typically 10% from the measured ones, and within 25% four times in five, though small ones can be far off."}, "notes": ["The gradients are for atoms at rest. Vzz is the tensor's principal value of largest size. A coupling is the size of eQVzz/h, for the isotope's tabulated quadrupole moment Q (Stone, IAEA, INDC(NDS)-0833, 2021). A site's number counts its element's sites in the structure's order.", "Spin–orbit coupling is left out, which can move the gradients at and beside Te. In our tests it moved some heavy elements' by next to nothing, and Bi's in Bi₂Se₃ by over half.", "The remaining notes are on the crystal's structure and ground state.", "r²SCAN+rVV10 puts Cu's and Ag's filled d levels too high, so such a compound's gap is typically 0.6 to 1.1 eV too narrow, and can close.", "With spin–orbit coupling a gap in r²SCAN+rVV10 is usually too narrow, so it needn't be nearer the real one than the gap without."], "structure": {"cell": {"a": 10.73, "b": 7.267, "c": 7.527, "beta": 96.12}, "sites": [["Cs", "4i", 0.2197, 0, 0.6982], ["Ag", "4g", 0, 0.2998, 0], ["Te", "4i", 0.1319, 0, 0.179], ["Te", "4i", 0.3929, 0, 0.2716]], "relaxed_in": "r²SCAN+rVV10", "starting_structure": "a calculated one from the Alexandria database"}, "values": {"sites": {"Cs": {"Vzz_1e21_V_per_m2": 1.67, "asymmetry": 0.33, "Vzz_axis": "at 87° to its shortest bond (to Te)", "isotope": "133Cs", "quadrupole_coupling_size_MHz": 0.138, "highest_NQR_line_MHz": 0.029}, "Ag": {"Vzz_1e21_V_per_m2": 6.24, "asymmetry": 0.04}, "Te1": {"Vzz_1e21_V_per_m2": 73.2, "asymmetry": 0.31}, "Te2": {"Vzz_1e21_V_per_m2": 68.5, "asymmetry": 0.5}}}, "ground_state": {"method": "r²SCAN+rVV10", "program": "dft", "energy_above_hull_meV_per_atom": 20, "magnetic_order": "none"}, "run_times": {"this_property": ["r²SCAN+rVV10 single point with electric field gradients (8 atoms, 144 k-points): 44 s on 4 vCPUs (Intel Xeon)."]}}